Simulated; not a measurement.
{"formula": "Zn2SeS", "space_group": "R3m", "property": "point defect", "of": {"defect": "Ce on Zn's site", "site": ["Zn", "3a", 0, 0, 0.4926]}, "method": {"name": "HSE06 supercell at one k-point, with the atoms held where r²SCAN left them after a search in PBEsol, and corrected for its size", "program": "VASP 6.6.1, with our DFT code for the band gap and the permittivities, and pydefect 0.10.1 for the correction", "known_error": "Levels of a 4f shell weren't checked against measurement, but in r²SCAN Eu's lay 1.1 and 2.9 eV nearer the valence band, in two crystals, than an empirical model of spectra puts them."}, "notes": ["Charges from +2 to 0 were calculated, in a supercell of 48 atoms whose images lie 10.3 Å apart. There, at one mean-value k-point, away from Γ, VASP relaxed eleven defect structures with PBEsol, and then, with r²SCAN, the best at each charge that the defect held. A relaxation stops, often at its first step in the second functional, once it is predicted to gain under 4 meV more in the first or 8 meV in the second, and that gain is counted. One that runs out of steps may have up to 50 meV left. The size correction (after Kumagai and Oba) uses a static permittivity of 9.0 to 9.1 by axis. Of two sites it is on the one that is lowest at a charge of +2, by 0.67 eV in PBEsol. Its other charges were started only there, and on another site its levels may differ.", "Where Ce has a partly filled d or f shell, its levels are less sure, since its structures and spins are r²SCAN's, and a hybrid too can misplace such a shell. Spin–orbit coupling is left out, though it is strong in the f shell of Ce.", "Only the nearest neighbours are listed, so longer bonds may be left out.", "The remaining notes are on the crystal's structure and ground state.", "The gap in r²SCAN is typically 20 to 30% too narrow, by our tests."], "caution": "Some of these results are doubtful; see the notes after them.", "values": {"host_band_gap_eV": 2.61, "stable_charges": [1, 0], "further_charges_may_be_stable": true, "transition_levels": [{"charges": "+1/0", "above_valence_band_eV": null, "below_conduction_band_eV": null}]}, "structure": {"cell": {"a": 3.908, "c": 19.163}, "sites": [["Zn", "3a", 0, 0, 0], ["Zn", "3a", 0, 0, 0.4926], ["Se", "3a", 0, 0, 0.6207], ["S", "3a", 0, 0, 0.1216]], "relaxed_in": "r²SCAN", "starting_structure": "a calculated one from the Materials Project"}, "ground_state": {"method": "r²SCAN", "program": "our DFT code", "energy_above_hull_meV_per_atom": 13, "magnetic_order": "none"}, "notes_on_the_results": {"notes": ["VASP then ran HSE06 on three of the defect's structures and on the perfect cell, with the atoms held. Those are the states that were stable in r²SCAN or might become so, and the hybrid hasn't tested any other charge. The valence-band top is the perfect cell's highest level, moved by r²SCAN's step from its k-point to the true top, and the gap of 2.6 eV is HSE06's by our DFT code.", "As the Fermi level rises through the gap, the defect's charge goes from +1 to 0. (+1/0) isn't settled: at a charge of 0, a further electron may well be held like the one before it, but this method can't show by how much. It isn't known whether the defect can turn negative.", "Counting from the valence-band top, the study from r²SCAN's energies, in the same gap, has (+1/0) at 2.55 eV.", "At a charge of +1, with one unpaired electron and 98% of the atoms' spin on one Ce, it has 3 S at 2.68 to 2.71 Å and 1 Se at 3.09 Å, where Zn had 3 S at 2.37 Å and 1 Se at 2.45 Å, and lies 0.9 Å off the site.", "These further numbers aren't settled. By HSE06's own states, at +2, +1 and 0, (+1/0) lies 0.37 eV inside the conduction band. The energy of so spread an electron depends on the cell. At its one k-point, the perfect crystal's lowest empty level lies 0.95 eV above the conduction-band bottom, and the electron gains up to 0.13 eV by exchange with itself.", "HSE06 often makes so wide a gap too narrow, by a few tenths of an eV or, in the widest, by over 2 eV, so levels may lie further from one edge or both than is given, and one just inside the true gap may be missed.", "Another form of this crystal is 3 meV per atom lower, so this one may be unstable to a distortion that this supercell can't hold."]}, "run_times": {"this_property": ["Our DFT code, r²SCAN single point (4 atoms, 108 k-points): 5 s on 4 vCPUs (AMD EPYC).", "Our DFT code, HSE06 single point (4 atoms, 108 k-points): 12 s on 16 vCPUs (AMD EPYC).", "Our DFT code, r²SCAN single point with band energies (4 atoms, 256 k-points, bands at 4 k-points): 6 s on 4 vCPUs (AMD EPYC).", "Our DFT code, r²SCAN DFPT Γ-point phonons, permittivity and Born charges with their ground state (4 atoms, 196 k-points, further k-points of its own for the field's response): 41 s on 4 vCPUs (AMD EPYC).", "pydefect, finite-size charge corrections, 9 runs: 2 to 4 s each on 4 vCPUs (AMD EPYC), summing to 22 s.", "Its runs, timed or not, include those on the perfect crystal, and the semilocal search for the defect's structures."]}}